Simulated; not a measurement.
{"formula": "LiBO2", "space_group": "P2_1/c", "property": "relaxed structure and ground state", "method": {"name": "HSEsol", "program": "dft", "in_general": "The crystal is relaxed with density functional theory in a plane-wave PAW code, using HSEsol, a hybrid of PBEsol with a quarter of exact exchange at short range, with spin. DFT starts from a learned potential's guess (PET-MAD or PET-OMat) where that lies near the starting structure, and from the starting structure too where the guess goes far. A few collinear magnetic orders are tried wherever a moment survives, and the relaxation keeps the starting symmetry unless such an order lowers it. All this is at 0 K, for perfectly ordered crystals, without zero-point energy, spin–orbit coupling, a Hubbard U or long-range dispersion forces. Here r²SCAN relaxes each crystal first and searches its magnetic orders. HSEsol then relaxes it again on a coarser k-mesh, and its energy is corrected to the usual mesh by the change that r²SCAN shows between the two. In HSE06, where we tested it, that leaves an error of about 2 meV per atom in an insulator, and up to 20 in a metal. Where both functionals give a crystal no moments and a gap of over 0.15 eV, and r²SCAN shows that the coarser mesh displaces its structure, that is corrected in the same way.", "caveats": ["HSEsol keeps HSE06's screening length, which HSE06's authors chose partly by its agreement with 13 solids' measured band gaps, and this crystal may have been among them."]}, "values": {"volume_Å3_per_atom": 9.08, "density_g_per_cm3": 2.27, "formation_energy_eV_per_atom": -2.516, "band_gap_eV": 7.37, "least_direct_gap_eV": 7.37, "magnetic_order": "none"}, "structure": {"cell": {"a": 5.783, "b": 4.328, "c": 6.397, "beta": 114.85}, "sites": [["Li", "4e", 0.065, 0.212, 0.1544], ["B", "4e", 0.3752, 0.6755, 0.2271], ["O", "4e", 0.1436, 0.7237, 0.6816], ["O", "4e", 0.4148, 0.1442, 0.7413]], "relaxed_in": "HSEsol", "starting_structure": "a measured one from the Crystallography Open Database", "before_relaxation": {"space_group": "P2_1/c", "cell": {"a": 5.838, "b": 4.348, "c": 6.449, "beta": 115.12}, "sites": [["Li", "4e", 0.0678, 0.2131, 0.1563], ["B", "4e", 0.3767, 0.6735, 0.228], ["O", "4e", 0.1452, 0.7259, 0.6831], ["O", "4e", 0.4154, 0.145, 0.7408]]}}, "measured": ["Measured at an unlisted temperature: a = 5.838 Å, b = 4.348 Å, c = 6.449 Å and β = 115.12° (Zachariasen, Acta Crystallographica 17, 749, 1964; COD 2310701). The relaxed volume is 2.0% smaller. In the measured cell, the relaxed fractional coordinates put every atom within 0.02 Å of its measured place."], "notes_on_the_results": {"notes": ["Relaxed LiBO₂: space group P2_1/c, 16 atoms in the primitive cell, 9.08 Å³ per atom, 2.27 g/cm³", "Neighbours: Li has 5 O (4 at 1.92 to 1.97 and 1 at 2.48 Å). B has 3 O (1 at 1.32, 1 at 1.39 and 1 at 1.40 Å). O1 has 1 B at 1.32 Å and 4 Li (3 at 1.92 to 1.97 and 1 at 2.48 Å). O2 has 2 B at 1.39 and 1.40 Å (133° apart) and 1 Li at 1.96 Å. The shortest Li–Li distance is 2.57 Å and Li–B 2.60 Å.", "Formation energy: −2.516 eV per atom, from bcc Li (space group Im-3m), α-rhombohedral B (space group R-3m) and O₂ molecules.", "Magnetism: no moments.", "r²SCAN had relaxed the crystal to 9.21 Å³ per atom.", "Band gap (HSEsol): 7.37 eV, direct, at Γ. On this structure r²SCAN's gap is 6.30 eV, and direct."]}, "run_times": {"this_calculation": ["r²SCAN single point, 3 runs (16 atoms): from 3 s (24 k-points) to 9 s (294 k-points) on 4 vCPUs, summing to 18 s.", "r²SCAN single point (16 atoms, 294 k-points): 6 s on 16 vCPUs (Intel Xeon).", "r²SCAN relaxation (16 atoms, 72 k-points, 6 steps): 7 s on 4 vCPUs (AMD EPYC 9R45).", "HSEsol relaxation (16 atoms, 24 k-points, 5 steps): 51 s on 16 vCPUs (Intel Xeon).", "r²SCAN single point with band energies (16 atoms, 72 k-points, bands at 128 k-points): 6 s on 16 vCPUs (Intel Xeon).", "r²SCAN single point with band energies (16 atoms, 72 k-points, bands at 5 k-points): 8 s on 4 vCPUs (Intel Xeon).", "HSEsol single point with band energies (16 atoms, 48 k-points, bands at 1 k-point): 15 s on 16 vCPUs (AMD EPYC).", "Together these used 23 vCPU-minutes."]}}